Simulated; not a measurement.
{"formula": "Pb(BF4)Br", "space_group": "C2/m", "property": "band gap", "method": {"name": "HSE06, without phonons or spin–orbit coupling, but for the values that name the coupling", "program": "dft", "known_error": "In our tests on ten halides of Tl or Pb, HSE06 without spin–orbit coupling missed the measured gap by 0.3 eV on average, either way."}, "notes": ["HSE06's band edges were sought on its k-mesh, at points where the ground state's bands lie at or near their edges, and where its own levels pointed to a narrower gap. So a place that symmetry doesn't fix is usually taken from those bands, and is only rough.", "The change that spin–orbit coupling makes to the gap is from HSE06 made self-consistent with it.", "In our tests on five halides of Tl or Pb, HSE06's gap with the coupling was 0.4 to 1.0 eV narrower than the measured one.", "Coordinates of k are in the reciprocal axes of the conventional cell."], "caution": "The crystal's structure or ground state is in some doubt; see the notes after the results.", "structure": {"cell": {"a": 10.496, "b": 7.217, "c": 7.077, "beta": 107.99}, "sites": [["Pb", "4i", 0.2116, 0, 0.1582], ["B", "4i", 0.3683, 0, 0.7558], ["Br", "4i", 0.0348, 0, 0.758], ["F", "4i", 0.2858, 0, 0.5598], ["F", "4i", 0.5008, 0, 0.767], ["F", "8j", 0.1624, 0.3429, 0.1432]], "relaxed_in": "r²SCAN+rVV10", "starting_structure": "a calculated one from the Alexandria database"}, "values": {"band_gap_eV": 4.71, "gap_type": "indirect", "valence_top_at": "zone-boundary point k = (0.5, 0.5, 0)", "conduction_bottom_at": "near k = (0.02, 0.35, −0.5)", "least_direct_gap_eV": 4.97, "least_direct_gap_at": "near k = (0, 0.32, 0)", "band_gap_with_spin_orbit_eV": 4.16, "least_direct_gap_with_spin_orbit_eV": 4.32}, "ground_state": {"method": "r²SCAN+rVV10", "program": "dft", "energy_above_hull_meV_per_atom": 50, "band_gap_eV": 4.06, "band_gap_with_spin_orbit_eV": 3.53, "magnetic_order": "none"}, "notes_on_the_results": {"notes": ["The remaining notes are on the crystal's structure and ground state.", "The crystal's strongest bonds, judged by their lengths, formed layers before its relaxation, and now form a three-dimensional network."]}, "run_times": {"this_property": ["HSE06 single point with band energies, 2 runs (14 atoms): 11 s (3×3×3 k-mesh, bands at 9 k-points) and 19 s (18 k-points, bands at 4 k-points) on 16 vCPUs.", "HSE06+SOC single point with band energies (14 atoms, 18 k-points, bands at 4 k-points): 97 s on 16 vCPUs (Intel Xeon).", "Together these used 34 vCPU-minutes."]}}